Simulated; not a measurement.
{"formula": "Ba2Ag3InSn4", "space_group": "P-4m2", "property": "optical response and colour of a metal", "method": {"name": "r²SCAN", "program": "dft", "known_error": "In our tests on 21 metals, its reflectance near 633 nm missed the measured one by 4 percentage points in the median, but by 19 to 28 in copper, TiN and AuAl₂, and in an earlier test by 38 in VN."}, "notes": ["The spectrum is that of independent particles, without local fields or spin–orbit coupling. The free electrons' damping isn't calculated, but taken as 0.1 eV. The transitions between bands are smeared by 0.1 eV, and their lifetimes, which would smooth peaks and dips, are left out.", "A reflectance is a flat surface's at normal incidence, and the colour is that of its mirror reflection in daylight. They and ε are means over polarisations. The film is free-standing and has that mean ε, and the sunlight is AM1.5G. The sphere is far smaller than the wavelength, and a value for a range is a mean over photon energy. The dip is the lowest clear local minimum from 390 to 750 nm, and its place is only rough.", "r²SCAN puts the filled d bands of Ag too high, so any transitions from them begin too low, in a true metal by some tenths of an eV.", "The lowest plasmon is taken as the first energy at which ε₁ rises through zero with an ε₂ under 2, or under 5 if that zero is sharp. The strongest peak of energy loss can lie far higher. Over 8 eV ε₁ often grazes zero, so the plasmon can be many eV wide, and another zero could have counted. Its energy hasn't been tested against measurement."], "structure": {"cell": {"a": 4.783, "c": 12.037}, "sites": [["Ba", "2g", 0, 0.5, 0.2514], ["Ag", "1a", 0, 0, 0], ["Ag", "2g", 0, 0.5, 0.6312], ["In", "1b", 0.5, 0.5, 0], ["Sn", "1c", 0.5, 0.5, 0.5], ["Sn", "1d", 0, 0, 0.5], ["Sn", "2g", 0, 0.5, 0.8609]], "relaxed_in": "r²SCAN", "starting_structure": "a calculated one from the Alexandria database"}, "values": {"unscreened_plasma_energy_of_free_electrons_eV": 4.16, "least_unscreened_plasma_energy_over_polarisations_eV": 2.45, "polarisation_of_plasmon_and_onset": "across c", "lowest_plasmon_eV": 11.03, "interband_onset_eV": null, "reflectance_percent": {"450 nm": 51, "550 nm": 51, "633 nm": 49, "650 nm": 49}, "permittivity_at_633_nm": {"ε1": 2.6, "ε2": 17}, "dip_in_reflectance": {"wavelength_nm": 720, "reflectance_percent": 48}, "interband_ε2": {"0.5 eV": 46, "0.75 eV": 22, "1 eV": 15, "1.25 eV": 11, "1.5 eV": 14, "2 eV": 17, "3 eV": 13, "5 eV": 5.3}, "colour_CIELAB": {"L*": 76, "a*": -1, "b*": -1, "C*": 1}, "sunlight_absorbed_by_an_opaque_piece_percent": 44, "daylight_through_a_10_nm_film_percent": 26, "width_of_hyperbolic_range_eV": 0.0, "absorption_of_a_small_sphere_in_water_um2_per_um3": {"400 to 700 nm": 16, "700 to 1350 nm": 7.8}, "mean_interband_ε2_from_800_to_2500_nm": 19}, "ground_state": {"method": "r²SCAN", "program": "dft", "energy_above_hull_meV_per_atom": 0, "magnetic_order": "none"}, "notes_on_the_results": {"notes": ["The free electrons' plasma energy is 4.16 eV (4.8 across c and 2.4 along c). The plasmon is given for light polarised across c, where the crystal conducts best. That polarisation's ε₁ first rises through zero at 1.72 eV, but with an ε₂ of 15 that is too damped to count as a plasmon. The lowest zero that is sharp, or has little loss, is the plasmon at 11.03 eV.", "Up to 8 eV, the mean ε₂ of the transitions between bands has a local peak of 17 at 2.2 eV. For light polarised across c, the ε₂ of the transitions between bands is already over 1 at 0.3 eV, the lowest energy that is looked at, so no onset is given. A clear window, in which it stays under 1 just above the plasmon, is looked for only where the plasmon lies under 5 eV.", "The absorption of a small sphere of it in water has no strong, clear peak between 0.5 and 5 eV, but rises to 106 μm² per μm³ by 5 eV. The sphere's plasmon needs ε₁ near −3.5 and a small ε₂.", "From 1.04 eV to 1.72 eV, ε₁ is negative for one polarisation and positive for another, and that is the widest of several such stretches. But to count as hyperbolic it has to be larger in size than ε₂ in both, and no such range is 0.05 eV wide. Within that stretch it comes nearest at 1.25 eV, where ε is −9.7 + 13i across c and 7.5 + 10i along c."]}, "run_times": {"this_property": ["r²SCAN single point with independent-particle optics (10 atoms, 256 k-points, 128-point k-mesh for the optics, 160 bands, k·p interpolation between the k-points): 2.5 min on 4 vCPUs (AMD EPYC)."]}}